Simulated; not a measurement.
{"formula": "FeSi64", "space_group": "P-43m", "property": "relaxed structure and formation energy", "method": {"name": "r²SCAN", "program": "dft", "known_error": "On alloys and other crystals with few anions or none in our tests, it missed measured formation enthalpies by 0.05 eV per atom and volumes by 1.5% on average. Its competing phases and elements may have used one too. Put on one zero, their energies agreed within 0.13 meV per atom in nine of ten, but about one magnetic run in fifty ended in another state."}, "notes": ["A learned potential took the relaxation's first steps, and DFT finished it. No distortion of lower symmetry was looked for, except any that an order of spins or orbitals brings, so the crystal may be unstable against one.", "The hull is built from a list of measured and predicted phases of these elements, in the same method. Most of those were relaxed by a learned potential and then loosely by DFT, which in a few left the potential's cell as it was.", "In our tests the cohesive energies of 22 transition metals missed by 0.4 eV per atom on average, and a compound carries its elements' errors in proportion.", "A label such as Si1 counts that element's sites, in the structure's order.", "The formation energy is relative to ferromagnetic bcc Fe and diamond Si.", "Our list of phases has no other structure of this formula, so none was compared.", "r²SCAN puts the magnetic metals Cr, Fe and Co too low in energy beside many of their compounds, so one that has been made can seem unstable, most of all where that element is among its competing phases. In our tests, the formation energies of CoSb, Co₂P, Zr₂Co, HfCo₂, FeGe, FeSi and Cr₃Si lay about 0.1 to 0.2 eV per atom above measured ones, but those of Pt's alloys with Cr or Fe (CrPt₃, FePt, FePt₃ and Fe₃Pt) lay about as far below.", "In an intermetallic compound, boride, carbide or silicide of a transition metal, the gap in r²SCAN can be too wide as well as too narrow.", "r²SCAN can choose the wrong magnetic order, or give one to a crystal that really has none."], "caution": "Some of these results are doubtful; see the notes after them.", "values": {"formation_energy_eV_per_atom": 0.024, "energy_above_hull_meV_per_atom": 37, "cohesive_energy_eV_per_atom": 4.64, "band_gap_eV": 0.49, "density_g_per_cm3": 2.38, "volume_Å3_per_atom": 19.87, "magnetic_order": "antiferromagnetic", "kind_of_order_is_decided_in_this_method": true, "net_moment_μB_per_formula_unit": 0.0, "dimensions_of_bonding": 3, "is_polar": false, "nearest_neighbours_Å": {"Si–Si": 2.35, "Fe–Si": 2.39}, "neighbours": {"Fe": "10 Si (4 at 2.39 and 6 at 2.73 Å)", "Si1": "4 Si (1 at 2.35 and 3 at 2.37 Å) and 1 Fe at 2.39 Å", "Si2, Si3, Si4, Si6, Si7, Si8 and Si9": "4 Si at 2.35 to 2.36 Å [tetrahedron]", "Si5": "4 Si (2 at 2.35 and 2 at 2.37 Å) and 1 Fe at 2.73 Å"}, "lowest_mixture_of_other_formulas": [{"formula": "Si", "share_of_atoms": 0.954}, {"formula": "FeSi2", "space_group": "Cmce", "share_of_atoms": 0.046, "formation_energy_eV_per_atom": -0.284, "structure_is_from": "the Materials Project"}], "energy_above_that_mixture_meV_per_atom": 37}, "structure": {"cell": {"a": 10.889}, "sites": [["Fe", "1a", 0, 0, 0], ["Si", "4e", 0.1267, 0.1267, 0.1267], ["Si", "4e", 0.2511, 0.2511, 0.2511], ["Si", "4e", 0.6249, 0.6249, 0.6249], ["Si", "4e", 0.7498, 0.7498, 0.7498], ["Si", "6f", 0.2505, 0, 0], ["Si", "6g", 0.25, 0.5, 0.5], ["Si", "12h", 0.2496, 0.5, 0], ["Si", "12i", 0.1252, 0.1252, 0.6255], ["Si", "12i", 0.3752, 0.3752, 0.1245]], "relaxed_in": "r²SCAN", "before_relaxation": {"source": "a calculated one from the Open Quantum Materials Database", "space_group": "P-43m", "cell": {"a": 10.929}, "sites": [["Fe", "1a", 0, 0, 0], ["Si", "4e", 0.127, 0.127, 0.127], ["Si", "4e", 0.2514, 0.2514, 0.2514], ["Si", "4e", 0.6249, 0.6249, 0.6249], ["Si", "4e", 0.7497, 0.7497, 0.7497], ["Si", "6f", 0.2497, 0, 0], ["Si", "6g", 0.2501, 0.5, 0.5], ["Si", "12h", 0.2495, 0.5, 0], ["Si", "12i", 0.1251, 0.1251, 0.6258], ["Si", "12i", 0.3753, 0.3753, 0.1244]]}}, "notes_on_the_results": {"notes": ["Whether the band gap is direct is left open, since the calculated cell is nearly 64 copies of a smaller one, whose bands it folds together."]}, "run_times": {"relaxation_and_ground_state": ["The learned potential PET-OMat, first guess at the structure, which DFT may not use (65 atoms): 12 s on 4 vCPUs (AMD EPYC).", "r²SCAN single point, 14 runs: from 14 s (65 atoms, 3×3×3 k-mesh, light settings) to 83 s (130 atoms, 16 k-points, spin-polarised) on 16 vCPUs (AMD EPYC), summing to 8.7 min.", "r²SCAN relaxation (65 atoms, 3×3×3 k-mesh, spin-polarised, 4 steps): 31 s on 16 vCPUs (AMD EPYC).", "r²SCAN single point with band energies, 2 runs (130 atoms, 16 k-points, spin-polarised): 5.8 min (bands at 34 k-points) and 6.0 min (bands at 30 k-points) on 16 vCPUs (AMD EPYC).", "Together these used 5.6 vCPU-hours."]}}